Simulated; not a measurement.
{"property": "energy of a planar fault", "host": "CuBe", "host_structure": "B2", "fault": "antiphase boundary on (1 1 2), with a shift of 1/2[1 1 -1]", "series": ["The antiphase boundary on (1 1 2), with a shift of 1/2[1 1 -1] in B2 crystals", "Planar faults in B2 CuBe"], "definition": "The energy is the excess over the perfect crystal, for each unit of the fault's area.", "method": "r²SCAN, with plane waves and PAW, in a periodic cell of 44 atoms with no vacuum, and one fault in its 24 Å. The learned potential PET-MAD relaxed 4 shaken starts, and 4 in cells doubled in the plane. r²SCAN relaxed the ideal structure, the potential's lowest and a shake of the best, with the atoms and the cell's third vector free. No atom was added or removed. The plane waves faded out smoothly about a cutoff of 450 eV, with Gaussian smearing of 0.2 eV, and energies are taken to zero width. It was relaxed on 11×9×2 k-points, and its energy is on 22×18×4. The DFT code's search for lower electronic states ran on each final structure, on the coarser mesh, and included magnetic ones. PBEsol, RPBE and LDA repeated it as single points on r²SCAN's structures, at 360, 360 and 360 eV. The structures were scaled by 0.997 for PBEsol, 1.018 for RPBE and 0.985 for LDA, which brings the pure host to that functional's own volume. There is no spin–orbit coupling, and no vibration or temperature. Neighbours are listed out to 2.82 Å, or to 1.22 times the nearest one's distance if that is more.", "known_errors": "This method missed its check against measurements. On 15 faults in eight ordered metals the median error was 41% (57 mJ/m²), 13 were too high, seven of them twofold or more, and only 52 of 75 pairs were in the right order. Cells half as long again moved 14 faults' energies by 1.2 mJ/m² (0.5%) on average, and at most by 9 (2.5%). A search with about three times the starts changed none of 19 boundaries drawn at random. A metal's expansion is an estimate, corrected by the finer mesh's stress and a guessed stiffness, and can differ by 0.05 Å from its relaxed structure's.", "fault_energy_mJ_per_m2": {"r2SCAN": 339, "PBEsol": 369, "RPBE": 330, "LDA": 396}, "agreement": "The methods agree on the sign. They span 66, or 18% of their mean size.", "at_the_fault_r2SCAN": {"energy_for_each_cell_of_the_plane_meV": 370.7, "area_of_that_cell_ang2": 17.5, "on_the_coarser_mesh_mJ_per_m2": 337, "expansion_along_the_normal_ang": 0.05, "nearest_inequivalent_atoms": [{"element": "Cu", "height_ang": -1.74, "neighbours_ang": "1 Be at 2.292, 1 Be at 2.298, 4 Be at 2.329, 1 Be at 2.337, 1 Cu at 2.439, 2 Cu at 2.640, 1 Be at 2.666, 1 Cu at 2.683, 2 Cu at 2.700", "bader_charge_e": -1.34}, {"element": "Be", "height_ang": -1.74, "neighbours_ang": "2 Cu at 2.266, 1 Cu at 2.292, 3 Cu at 2.309, 1 Be at 2.310, 1 Cu at 2.337, 2 Be at 2.668, 1 Be at 2.674, 2 Be at 2.727, 1 Cu at 2.799", "bader_charge_e": 1.38}, {"element": "Cu", "height_ang": -0.71, "neighbours_ang": "2 Be at 2.266, 1 Be at 2.278, 1 Be at 2.297, 1 Be at 2.340, 1 Cu at 2.439, 2 Cu at 2.444, 1 Cu at 2.578, 2 Be at 2.657, 2 Cu at 2.700, 1 Be at 2.799", "bader_charge_e": -1.26}, {"element": "Be", "height_ang": -0.58, "neighbours_ang": "1 Cu at 2.297, 2 Be at 2.299, 1 Be at 2.310, 2 Cu at 2.330, 1 Cu at 2.340, 1 Cu at 2.371, 2 Cu at 2.657, 1 Cu at 2.666, 1 Be at 2.718, 2 Be at 2.727", "bader_charge_e": 1.13}, {"element": "Be", "height_ang": 0.44, "neighbours_ang": "1 Cu at 2.297, 2 Be at 2.299, 1 Be at 2.310, 2 Cu at 2.330, 1 Cu at 2.340, 1 Cu at 2.371, 2 Cu at 2.657, 1 Cu at 2.666, 1 Be at 2.718, 2 Be at 2.727", "bader_charge_e": 1.13}, {"element": "Cu", "height_ang": 0.58, "neighbours_ang": "2 Be at 2.266, 1 Be at 2.278, 1 Be at 2.297, 1 Be at 2.340, 1 Cu at 2.439, 2 Cu at 2.444, 1 Cu at 2.578, 2 Be at 2.657, 2 Cu at 2.700, 1 Be at 2.799", "bader_charge_e": -1.26}, {"element": "Cu", "height_ang": 1.61, "neighbours_ang": "1 Be at 2.292, 1 Be at 2.298, 4 Be at 2.329, 1 Be at 2.337, 1 Cu at 2.439, 2 Cu at 2.640, 1 Be at 2.666, 1 Cu at 2.683, 2 Cu at 2.700", "bader_charge_e": -1.34}, {"element": "Be", "height_ang": 1.61, "neighbours_ang": "2 Cu at 2.266, 1 Cu at 2.292, 3 Cu at 2.309, 1 Be at 2.310, 1 Cu at 2.337, 2 Be at 2.668, 1 Be at 2.674, 2 Be at 2.727, 1 Cu at 2.799", "bader_charge_e": 1.38}, {"element": "Cu", "height_ang": 2.67, "neighbours_ang": "3 Be at 2.310, 3 Be at 2.320, 1 Be at 2.326, 1 Be at 2.371, 1 Cu at 2.578, 2 Cu at 2.640, 1 Cu at 2.676, 2 Cu at 2.685", "bader_charge_e": -1.36}, {"element": "Be", "height_ang": 2.7, "neighbours_ang": "1 Cu at 2.278, 4 Cu at 2.308, 1 Cu at 2.320, 2 Cu at 2.327, 1 Be at 2.656, 4 Be at 2.669, 1 Be at 2.718", "bader_charge_e": 1.45}]}, "starts_on_the_coarser_mesh_r2SCAN": [{"start": "the ideal structure", "atoms": 44, "energy_mJ_per_m2": 337, "sideways_move_from_the_ideal_ang": 0.04, "ended": "as the one given"}, {"start": "the potential's lowest", "atoms": 44, "energy_mJ_per_m2": 337, "sideways_move_from_the_ideal_ang": 0.04}, {"start": "a shake of the best", "atoms": 44, "energy_mJ_per_m2": 337, "sideways_move_from_the_ideal_ang": 0.04}], "perfect_crystal_r2SCAN": {"space_group": "Pm-3m (221)", "unstrained_cell_to_which_the_indices_refer": {"a_ang": 2.673, "b_ang": 2.673, "c_ang": 2.673, "alpha": 90.0, "beta": 90.0, "gamma": 90.0}, "bulk_modulus_at_fixed_shape_and_sites_GPa": 154, "atoms": [{"element": "Cu", "neighbours_ang": "8 Be at 2.315, 6 Cu at 2.673", "bader_charge_e": -1.45}, {"element": "Be", "neighbours_ang": "8 Cu at 2.315, 6 Be at 2.673", "bader_charge_e": 1.45}]}, "structure_r2SCAN": {"space_group": "P2_1/m (11)", "cell_ang": [[3.78, 0.0, 0.0], [0.0, 4.629, 0.0], [0.0, 0.729, 24.055]], "atoms_ang": ["Cu 1.890 3.107 0.634", "Be 1.890 0.793 0.632", "Cu 0.000 1.563 1.725", "Be 0.000 3.877 1.722", "Cu 1.890 4.647 2.814", "Be 1.890 2.331 2.815", "Cu 0.000 3.102 3.904", "Be 0.000 0.787 3.905", "Cu 1.890 1.553 4.995", "Be 1.890 3.870 4.995", "Cu 0.000 4.641 6.085", "Be 0.000 2.328 6.087", "Cu 1.890 3.100 7.177", "Be 1.890 0.782 7.182", "Cu 0.000 1.553 8.266", "Be 0.000 3.865 8.265", "Cu 1.890 4.628 9.373", "Be 1.890 2.319 9.348", "Cu 0.000 3.125 10.441", "Be 0.000 0.788 10.443", "Cu 1.890 1.496 11.472", "Be 1.890 3.832 11.606", "Cu 0.000 2.362 12.758", "Be 0.000 4.655 12.624", "Cu 1.890 0.733 13.789", "Be 1.890 3.070 13.787", "Cu 0.000 3.859 14.857", "Be 0.000 1.538 14.882", "Cu 1.890 2.305 15.964", "Be 1.890 4.622 15.965", "Cu 0.000 0.758 17.053", "Be 0.000 3.076 17.048", "Cu 1.890 3.846 18.145", "Be 1.890 1.529 18.143", "Cu 0.000 2.304 19.235", "Be 0.000 4.617 19.235", "Cu 1.890 0.756 20.326", "Be 1.890 3.071 20.325", "Cu 0.000 3.840 21.416", "Be 0.000 1.526 21.415", "Cu 1.890 2.295 22.505", "Be 1.890 4.610 22.508", "Cu 0.000 0.750 23.596", "Be 0.000 3.065 23.598"]}, "run_times": ["r²SCAN relaxation of the perfect crystal, in the DFT code (2 atoms): 13 s on 8 vCPUs (AMD EPYC).", "a search of a boundary's structures on the learned potential PET-MAD (44 atoms): 43 s on 16 vCPUs (AMD EPYC).", "r²SCAN relaxation of a fault, with single points of it and of the perfect crystal, in the DFT code (44 atoms): 1,957 s on 16 vCPUs (Intel Xeon).", "PBEsol search for the perfect crystal's volume, in the DFT code (2 atoms): 5 s on 8 vCPUs (AMD EPYC 9755).", "PBEsol single points on r²SCAN's structures, in the DFT code (44 atoms): 203 s on 16 vCPUs (Intel Xeon 6975P-C).", "RPBE search for the perfect crystal's volume, in the DFT code (2 atoms): 7 s on 8 vCPUs (AMD EPYC 9755).", "RPBE single points on r²SCAN's structures, in the DFT code (44 atoms): 309 s on 16 vCPUs (AMD EPYC 9755).", "LDA search for the perfect crystal's volume, in the DFT code (2 atoms): 15 s on 8 vCPUs (AMD EPYC 9755).", "LDA single points on r²SCAN's structures, in the DFT code (44 atoms): 265 s on 16 vCPUs (AMD EPYC 9755)."]}